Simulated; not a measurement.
{"step": "Al(C2H5)(CH3)* → Al(C2H5)* + CH3*", "face": "Al₃Ti(110)", "about": "Part of a network of reactions for the thermal atomic layer deposition of Al3Ti on itself. The slab was cut from the crystal at rev-vdW-DF2's lattice (a = 3.833, c = 8.610 Å), and is 8.1 Å thick, with its lowest 57% of atoms held and Al outermost. In rev-vdW-DF2 it had the lowest surface energy of 23 endings of 9 low-index faces that aren't polar, each in its smallest cell, at chemical potentials midway between those of the film's equilibria with its two neighbouring solids. In rev-vdW-DF2's tests of this slab with Cl, CO and an adatom, a finer k-mesh than the energies' moved an energy of adsorption by up to 0.03 eV (1.9%), a wider cell (where the site was the same) by 0.007 eV (0.5%), and more held layers by 0.07 eV (4.5%), where the percentages are of those energies' mean size.", "method": "Plane-wave PAW DFT in our DFT code. rev-vdW-DF2 made the structures and vibrations, from starts that learned potentials proposed, and r²SCAN+rVV10, optB88-vdW and RPBE are single points on those structures. optB88-vdW is close kin to rev-vdW-DF2, so their agreement shows little, and RPBE has no dispersion, so it binds large fragments too weakly. A star marks what is adsorbed. Each fragment is alone in its cell on a clean face, where a film that grows is crowded and rough. Energies are electronic, with no zero-point energy unless they say so. The slab is Al66Ti18, with its lowest 48 atoms held, in a cell of 1.40 nm² by 25 Å, with a dipole correction. Its k-mesh is 2×2 shifted for structures and 3×3 shifted for energies, which are extrapolated from a Gaussian smearing of 0.2 eV. Each energy had a search for lower electronic states. rev-vdW-DF2's also tested for a magnet, and the other methods have spin only where it found one. Wavenumbers are with the slab held still, so by the reduced mass the stretch of a bond to one of its atoms is too low, by up to about half where that atom is much the lighter. Reactants and products are each at their lowest found, and apart, from runs that aren't among those timed here. Atoms count as bonded within 1.22 times the sum of their covalent radii plus 0.1 Å, and hollows of different stacking aren't told apart.", "search": "The learned potential PET-MAD began 18 scans and 40 guesses with the bonds half made, and refined the lowest, which it also tried at 24 other places. Another learned potential climbed from 32 copies of the lowest tops. DFT tried 5 of the lowest paths, and a lower one may exist. Moves between sites and conformers are taken to be faster than the step. One calculator jumped between all these structures, which is the likely cause of any warning on its trajectory's energy.", "known_errors": ["Against 15 barriers of small molecules on Ru, Rh, Ir and NiAl, derived from measurements (three are those of functionals that match molecular beams, one of them RPBE), the mean absolute error was 0.41 eV (46% of the mean size) in rev-vdW-DF2, 0.50 (55%) in r²SCAN+rVV10, 0.35 (39%) in optB88-vdW and 0.16 (18%) in RPBE. On average rev-vdW-DF2 put the 7 from the gas 0.56 eV (77%) too low, the 5 splittings on the surface 0.29 eV (31%) too low and the 3 recombinations 0.28 eV (22%) too high. In rev-vdW-DF2, 29 differences between them of over 0.2 eV (0.87 on average) were 58% off, and 86% had the right sign. So rev-vdW-DF2 missed our pass mark (0.2 eV and 25%, with differences under 50% off and 85% right in sign). RPBE met it. Trends between faces are barely tested. No measured case had a halogen, a precursor or a large ligand, or was on Mo or a silicide.", "In all 26 whole reactions that were checked against tabulated enthalpies (of metal halides, carbonyls and RuO₄), all four methods put the way from the gaseous precursor to the film too far uphill, by a mean 1.6 to 1.9 eV a molecule (47% to 57% of the mean size). Their spread doesn't show this error, and how it's shared among the steps is unknown.", "A random 162 steps were searched again on PET-MAD alone, about three times as hard and from another seed. In rev-vdW-DF2 its top was over 0.1 eV lower (about 14% of a typical barrier) in 24, and that much higher in 11. Only 10 of the lower ones were converged saddles that lead to the products, and those were at most 0.5 eV lower.", "As a test of the program alone, VASP made r²SCAN+rVV10 single points on the same structures for 1099 steps of smaller fragments without spin. Its barriers differed from our DFT code's by a mean 0.004 eV (0.6% of their mean size), and by at most 0.03."], "outcome": "On the lowest proposed path DFT found no saddle, and its start relaxed straight to the products. The top is no stationary point: DFT relaxed it with its reacting coordinates held where PET-MAD's path was highest, and with springs on any other bond within the adsorbate that was about to part.", "top_above_the_reactants_eV": {"r²SCAN+rVV10": 0.01, "optB88-vdW": 0.07}, "reaction_energy_eV": {"rev-vdW-DF2": 0.08, "r²SCAN+rVV10": 0.1, "optB88-vdW": 0.08, "RPBE": -0.05, "range": "0.15 eV, of values near zero (0.02 eV without RPBE)", "signs": "differ, but only by RPBE's"}, "rates": {"about": "By transition-state theory, at kT/h over the highest in free energy of the top and the two sides, with no tunnelling, diffusion or count of equivalent paths. Where two fragments meet, a constant is per site, and is to be multiplied by both coverages. The adsorbate's atoms vibrate harmonically on a rigid slab, with imaginary modes and those under 50 cm⁻¹ raised to that, which understates the entropy of what is loosely bound.", "°C": [200, 300, 400], "forward": {"rev-vdW-DF2_zero_point_change_to_the_top_eV": 0.0, "rev-vdW-DF2_prefactor_over_the_top_at_300_°C_per_s": "1.1e+12", "log10_rate_constant_per_s": {"rev-vdW-DF2": [11.6, 11.7, 11.8], "r²SCAN+rVV10": [11.9, 12.0, 12.0], "optB88-vdW": [11.4, 11.5, 11.6], "RPBE": [11.6, 11.7, 11.8], "range": [0.5, 0.5, 0.4], "range_without_RPBE": [0.5, 0.5, 0.4]}}, "backward": {"rev-vdW-DF2_zero_point_change_to_the_top_eV": 0.0, "rev-vdW-DF2_prefactor_over_the_top_at_300_°C_per_s": "2.0e+11", "log10_rate_constant_per_s": {"rev-vdW-DF2": [11.7, 11.6, 11.5], "r²SCAN+rVV10": [12.2, 12.0, 11.9], "optB88-vdW": [11.5, 11.5, 11.4], "RPBE": [10.3, 10.5, 10.6], "range": [1.9, 1.5, 1.3], "range_without_RPBE": [0.7, 0.5, 0.5]}}}, "in_rev-vdW-DF2": {"apart": {"Al(C2H5)(CH3)*": "Al to 4 Al and 1 Ti", "Al(C2H5)*": "Al to 4 Al and 1 Ti", "CH3*": "C to 1 Al"}, "along_the_path": {"top": {"eV_against_the_top_on_the_structures_mesh": 0.0, "parting_Al1–C9_Å": 2.51, "bonded": "Al to 4 Al and 1 Ti; C to 1 Al"}, "after": {"eV_against_the_top_on_the_structures_mesh": -0.08, "parting_Al1–C9_Å": 3.22, "bonded": "Al to 4 Al and 1 Ti; C to 1 Al"}}, "at_the_top": {"bonds_to_the_slab_Å": {"Al1–Ti(s)": [2.62], "Al1–Al(s)": [2.71, 2.83, 2.99, 3.07], "C9–Al(s)": [2.09]}, "own_bonds_Å": {"Al1–C2": 1.98, "C2–C5": 1.54, "Al1–C9": 2.51}, "bader_charge_e": -0.66, "bader_charges_e": {"Al1": 0.84, "C2": -0.66, "C5": 0.03, "C9": -0.81}, "work_function_eV": {"clean": 4.3, "with_it": 4.13}, "d_band_centre_of_the_bonded_atoms_when_clean_eV": 1.23, "largest_move_of_a_slab_atom_Å": 0.23, "wavenumbers_cm-1": "34i 40 48 100 107 126 142 171 201 255 290 402 537 577 617 621 896 932 972 1167 1174 1207 1362 1381 1391 1402 1441 1454 2888 2902 2909 2940 2960 2964 2982 2992", "structure_Å": "Al1 0.00 0.00 1.32; C2 -0.58 0.61 3.12; H3 -0.91 -0.24 3.74; H4 -1.49 1.21 2.93; C5 0.45 1.46 3.88; H6 0.04 1.87 4.81; H7 1.35 0.88 4.14; H8 0.80 2.32 3.27; C9 1.39 -1.85 2.29; H10 1.94 -2.79 2.45; H11 2.02 -1.06 2.74; H12 0.47 -1.96 2.90; Ti(s) -0.05 0.17 -1.29; Al(s) -1.44 -2.01 -0.06; Al(s) 1.34 2.32 -0.01; Al(s) 1.38 -2.05 0.21; Al(s) -1.42 2.35 -0.06"}}, "notes": ["In rev-vdW-DF2, r²SCAN+rVV10 the top lies below the reactants or the products, so the barrier is only the rise to the higher of those."], "run_times": ["a search for a fragment's poses with the learned potential PET-MAD (96 atoms): 987 s on 16 vCPUs (Intel Xeon).", "a search for a step's saddles with the learned potential PET-MAD (96 atoms): 2,761 s on 16 vCPUs (Intel Xeon).", "rev-vdW-DF2 search for a saddle and its ends in our DFT code, with the learned potential PET-MAD choosing the steps, 2 runs (96 atoms): 298 to 830 s each on 16 vCPUs (AMD EPYC).", "rev-vdW-DF2 relaxation of a slab in our DFT code (84 atoms): 22 s on 16 vCPUs (AMD EPYC).", "rev-vdW-DF2 single point on a slab in our DFT code, with a search for lower electronic states, 3 runs (84 to 96 atoms): 16 to 544 s each on 16 vCPUs (AMD EPYC, Intel Xeon).", "r²SCAN+rVV10 single point on a slab in our DFT code, with a search for lower electronic states, 2 runs (84 to 96 atoms): 87 to 99 s each on 16 vCPUs (AMD EPYC).", "optB88-vdW single point on a slab in our DFT code, with a search for lower electronic states, 2 runs (84 to 96 atoms): 23 to 73 s each on 16 vCPUs (AMD EPYC, Intel Xeon).", "RPBE single point on a slab in our DFT code, with a search for lower electronic states, 2 runs (84 to 96 atoms): 21 to 50 s each on 16 vCPUs (AMD EPYC, Intel Xeon).", "searches for saddles and their ends with a learned potential, and not DFT (96 atoms): 21 s on one shared H100.", "rev-vdW-DF2 force constants of an adsorbate by finite differences in our DFT code, 2 runs (96 atoms): 742 to 1,593 s each on 16 vCPUs (Intel Xeon)."]}